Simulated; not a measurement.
{"series": "Permittivity and gap: anatase TiO₂ with 1 Sc for Ti in 8 formula units, made neutral, in the lowest arrangement found, stress-free", "what_changes": "what makes it neutral", "about": "These values are gathered from the members' own records, and the series may have further members that aren't given here. A pair of members is compared in the methods that have both. The methods disagree on it if two put it in opposite orders, each by more than any stated margin, and it's otherwise too close to tell if one is within that margin. Signs are counted likewise. A percentage is null where the mean size is within the margin. Agreement between methods doesn't show that they're right.", "quantities": [{"quantity": "1000 over the mean static permittivity"}, {"quantity": "the permittivity between fields of ±1 MV/cm along the most polarisable axis", "methods_and_checks": ["DFT in VASP at 0 K, in small ordered cells, from structures that the learned potential PET-MAD proposed. Each functional has its own relaxations. Of the checks against measurements that bear on such cells, r²SCAN+rVV10 passed none and missed 1, as the members' records say. A doped cell is one arrangement in one shape of cell, either of which can decide the sign of a change."], "agreement": {"margin": 2.5, "all methods": {"on_each_pair's_order": {"agree": 25, "disagree": 0, "too_close_to_tell": 3}}}}, {"quantity": "the gap, in eV", "methods_and_checks": ["DFT in VASP at 0 K, in small ordered cells, from structures that the learned potential PET-MAD proposed. Each functional has its own relaxations, but for the hybrids and any G₀W₀, which are on the r²SCAN+rVV10 structures. Of the checks against measurements that bear on such cells, HSE06 passed 1 and missed none, as the members' records say. A doped cell is one arrangement in one shape of cell, either of which can decide the sign of a change."], "agreement": {"margin": 0.02, "all methods": {"on_each_pair's_order": {"agree": 23, "disagree": 1, "too_close_to_tell": 4}}}}]}